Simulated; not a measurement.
{"title": "First ligand exchange, on α-cristobalite SiO₂(101) with 4.9 single silanols per nm²: WCl₆ binds at O–H and loses Cl as HCl", "sort": "first ligand exchange", "process": "Steps of this sort occur in a precursor's half-cycle of atomic layer deposition. These molecules and this surface are one of many combinations that were calculated for comparison, and need not be a working process.", "equation": "O–H* + WCl₆ → O–WCl₅* + HCl", "notation": "A star marks what is bound to the surface.", "surface": "α-cristobalite SiO₂(101) with 4.9 single silanols per nm²", "molecules": ["WCl₆, tungsten hexachloride", "HCl, hydrogen chloride"], "series": [{"series": "on several surfaces: WCl₆ binds at X–H and loses Cl as HCl", "what_changes": "the surface", "here": "α-cristobalite SiO₂(101) with 4.9 single silanols per nm²"}, {"series": "on α-cristobalite SiO₂(101) with 4.9 single silanols per nm²: WL₆ binds at O–H and loses L as HL", "what_changes": "the ligand L", "here": "Cl"}, {"series": "on α-cristobalite SiO₂(101) with 4.9 single silanols per nm²: a precursor of W binds at O–H and loses Cl as HCl", "what_changes": "the rest of the precursor", "here": "WCl₆"}], "method": {"slab": "The slab was cut from the bulk crystal, with two sheets of tetrahedra. Its lowest layers are held at the bulk's places, and their cut bonds are capped with H. Its top was annealed with the learned potential PET-MAD-S 1.6, and r²SCAN+rVV10 then chose among several forms. The cell has r²SCAN+rVV10's own lattice constants. For this record DFT relaxed all but the 40 held atoms of the slab's 112 (Si₃₂H₁₆O₆₄), in a periodic cell of 12.86 by 12.86 Å at 99° (1.63 nm²) that is 25 Å high. Any DFT that went into making the slab beforehand, as for its lattice constants, was done in our DFT code, another plane-wave PAW code.", "dft": "Plane-wave PAW DFT in VASP 6.6.1, with a cutoff of 500 eV, the Γ point alone, Gaussian smearing of 0.01 eV and a dipole correction. Each gas is one molecule in a box, at the same cutoff. The PAW datasets are VASP's Cl_h, H_GW, O_GW_new, Si and W_sv_GW, whose projectors are applied in real space on slabs. Structures were converged on r²SCAN+rVV10's own forces, to 0.03 eV/Å unless a doubt says otherwise, by our optimiser, in which a learned potential only chooses the next point. Each energy is then a single point from a fresh start, with its total moment held at a whole number. Where a closed shell on a slab had orbitals that polarise easily, or a narrow gap, a start with opposed moments was tried too, and a triplet if that won, if the gap was narrow or, in r²SCAN+rVV10, if one atom had filled and empty levels close together. A molecule with a small gap was tried at other total moments. Other methods began from r²SCAN+rVV10's moments, and on a slab kept an open shell's total. The lowest state is given, and that search can miss a lower one. The values in HSE06-D3(BJ), rev-vdW-DF2 and RPBE are such single points on r²SCAN+rVV10's structures, and not those methods' own minima or saddles. RPBE has no dispersion term, so can put a state that dispersion binds, as it does a large adsorbed molecule, far too high. Short launches in RPBE start each run, seed its spins, and print the charges of r²SCAN+rVV10's orbitals, which they then hold still. Their energies and forces, of which VASP can warn, aren't used.", "search": "Paths were searched with the potential PET-MAD (PET-MAD-S 1.6, learned from r²SCAN without spin), with D3(BJ) added. From 16 choices of reacting atoms it relaxed 209 poses with the bonds half made, tried to climb from 34 of them to saddles, and drove the bonds from 20 other starts, and found 31 paths, repeats included. The choices were of these sorts: at an OH bonded to one Si, with that group's own hydrogen; at an OH bonded to one Si, with the proton of a neighbour, an OH bonded to one Si; at an OH bonded to one Si, with that group's own hydrogen, from a start that also touches an OH bonded to one Si. A second learned potential made 172 further searches for saddles and relaxed 200 poses of the adsorbed gas. The path that is given began as the second potential's proposal. 10 of the lowest paths were then tried in DFT. The record gives one that runs downhill from the gas if there is one, and otherwise the lowest, preferring those without side reactions. Each saddle has a negative curvature in DFT, and was followed down on both sides. A lower path, or another reaction altogether, may exist. Any barrier between the gas and the path's start wasn't searched for in DFT.", "clusters": "A value “on a cluster” is the slab's in HSE06-D3(BJ), plus the named method's less HSE06-D3(BJ)'s on H4Cl6OSiW, which is cut from each structure around the reacting atoms, with H on its 3 cut bonds. A gas is its own cluster. Those runs are PySCF's, all-electron and scalar-relativistic (X2C), with density fitting and no counterpoise correction. The functionals are in x2c-TZVPPall with added diffuse functions, and the VV10 and rVV10 terms are evaluated on densities that were converged without them. Whatever the cluster leaves out, such as most of a molecule's binding by dispersion, stays the hybrid's. As a test of the cut, the change from r²SCAN+rVV10 to HSE06-D3(BJ) in the barrier differs by 0.03 eV between cluster and slab, or 4% of that value. In six other cases, ωB97M-V's values on a cluster lay a mean 0.07 eV (6%) from its values on the whole slab in our DFT code, mostly binding more, and 0.19 eV (25%) for one adsorption.", "zero_point_terms": "They are harmonic, from the vibrations of 10 atoms at and around the reacting bonds, with all the others held. Each is for r²SCAN+rVV10's own states, and needn't suit a method whose value is between others. DFT's are from central differences of 0.03 Å, which soften the turning of an X–H, so that a free H₂'s or HF's reads up to about 200i cm⁻¹. "}, "known_errors": ["This sort of step missed our check against measurements. Against 4 measured apparent activation energies, of silanes with silica's OH and of water with Al–CH₃, with zero-point terms added, r²SCAN+rVV10 was off by 0.27 eV on average (31% of their mean size), and too low in 2. On the same structures the error was 0.26 eV (30%) in HSE06-D3(BJ), 0.28 eV (33%) in rev-vdW-DF2, 0.48 eV (56%) in RPBE. Of 5 differences over 0.3 eV between those cases, r²SCAN+rVV10 had the right sign in 3, and was off by 0.45 eV (55%) on average. One reference was measured in supercritical CO₂, and one is our slope through two measured rates. No barrier of a metal precursor, or on a nitride, was checked. As a rough test of energies, one molecule's ligand exchanges in r²SCAN+rVV10 released this share of a whole cycle's measured heat, which includes the film's condensation: 72% for Al₂O₃. These checks, and any counts of repeated searches, are from calculations in our DFT code, another code. On our DFT code's structures for 81 cases, VASP's barriers and energies differed from that code's by a mean 0.016 eV in r²SCAN+rVV10 (1.4% of their mean size), by 0.009 eV or less in HSE06-D3(BJ) and RPBE (under 1%), and by 0.031 eV in rev-vdW-DF2 (3%). In the 38 quickest of 64 cases that were repeated whole, r²SCAN+rVV10's values differed by a median 0.013 eV (1%). But three of those searches ended with another path or site, and had values up to fourfold, or 1.5 eV, apart.", "In 97 random steps of this kind, searched with one potential, a second search with twice the tries found a path more than 0.1 eV lower, or one with no barrier, in 16, where barriers averaged 0.9 eV. Three slower ones hadn't ended, and neither search can find a mechanism that wasn't among its routes.", "In our DFT code, a finer k-mesh moved barriers and reaction energies by under 0.01 eV on average (under 1%), and by 0.17 eV at most.", "Energies are electronic ones, extrapolated to no smearing, with no zero-point, thermal or entropy terms and no spin–orbit coupling. They hold for this slab and coverage, and the slab's size wasn't varied for this case."], "reacting_bonds": {"site_and_mechanism": "at an OH bonded to one Si, with that group's own hydrogen", "bonds_to_form": ["H102–Cl114", "W113–O98"], "bonds_to_break": ["O98–H102"], "bonds_free_to_break_or_stay": ["W113–Cl114"]}, "outcome": "Two saddles were found on the path.", "values": [{"quantity": "barrier", "definition": "The energy of saddle 1 less that of the path's start. It's the path's largest rise from a minimum to a later saddle. In ωB97M-V on a cluster, another of the path's saddles or minima gives a larger value, which is the one given.", "eV": {"r²SCAN+rVV10": 0.84, "HSE06-D3(BJ)": 0.78, "rev-vdW-DF2": 0.84, "RPBE": 1.22, "ωB97M-V on a cluster": 0.67}, "agreement": "The slab's 3 methods with dispersion span 0.06 eV, or 7% of r²SCAN+rVV10's value.", "zero_point_term_to_add_eV": {"r²SCAN+rVV10": 0.0}}, {"quantity": "saddle's energy from the gas", "definition": "The energy of saddle 1 less that of the reactants apart. It's negative where the saddle lies below the gas's level. In ωB97M-V on a cluster, another of the path's saddles or minima gives a larger value, which is the one given.", "eV": {"r²SCAN+rVV10": 0.31, "HSE06-D3(BJ)": 0.12, "rev-vdW-DF2": 0.37, "RPBE": 1.52, "ωB97M-V on a cluster": 0.03}, "agreement": "The slab's 3 methods with dispersion agree on the sign, and span 0.25 eV, or 81% of r²SCAN+rVV10's value. RPBE, without dispersion, has the same sign as r²SCAN+rVV10.", "zero_point_term_to_add_eV": {"r²SCAN+rVV10": 0.01}}, {"quantity": "reverse barrier", "definition": "The energy of saddle 1 less that of the path's end. It's the largest such rise on the way back from the path's end. In ωB97M-V on a cluster, another of the path's saddles or minima gives a larger value, which is the one given.", "eV": {"r²SCAN+rVV10": 1.19, "HSE06-D3(BJ)": 1.18, "rev-vdW-DF2": 1.09, "RPBE": 1.19, "ωB97M-V on a cluster": 1.18}, "agreement": "The slab's 3 methods with dispersion span 0.10 eV, or 8% of r²SCAN+rVV10's value.", "zero_point_term_to_add_eV": {"r²SCAN+rVV10": 0.11}}, {"quantity": "largest rise", "definition": "Each method's own largest rise from one state to a later one, between the reactants and the products, among the states that it calculated. In r²SCAN+rVV10 it's from the path's start to saddle 1.", "eV": {"r²SCAN+rVV10": 0.84, "HSE06-D3(BJ)": 0.78, "rev-vdW-DF2": 0.84, "RPBE": 1.52, "ωB97M-V on a cluster": 0.67}, "agreement": "The slab's 3 methods with dispersion span 0.06 eV, or 7% of r²SCAN+rVV10's value.", "zero_point_term_to_add_eV": {"r²SCAN+rVV10": 0.0}}, {"quantity": "adsorption energy", "definition": "The energy of the path's start less that of the reactants apart. It's negative where the gas binds, before it reacts. Places near the reacting sites were searched, and DFT also began from the lowest pose of a separate search over the whole face.", "eV": {"r²SCAN+rVV10": -0.53, "HSE06-D3(BJ)": -0.66, "rev-vdW-DF2": -0.47, "RPBE": 0.29, "ωB97M-V on a cluster": -0.64}, "agreement": "The slab's 3 methods with dispersion agree on the sign, and span 0.19 eV, or 36% of r²SCAN+rVV10's value. RPBE, without dispersion, has the opposite sign to r²SCAN+rVV10.", "zero_point_term_to_add_eV": {"r²SCAN+rVV10": 0.01}}, {"quantity": "reaction energy", "definition": "The energy of the products apart less that of the reactants apart. It's negative where the step releases energy. The surface after was relaxed from this path's end, and may not be in its lowest form.", "eV": {"r²SCAN+rVV10": -0.64, "HSE06-D3(BJ)": -0.83, "rev-vdW-DF2": -0.53, "RPBE": 0.18, "ωB97M-V on a cluster": -0.93}, "agreement": "The slab's 3 methods with dispersion agree on the sign, and span 0.30 eV, or 47% of r²SCAN+rVV10's value. RPBE, without dispersion, has the opposite sign to r²SCAN+rVV10.", "zero_point_term_to_add_eV": {"r²SCAN+rVV10": -0.12}}, {"quantity": "reaction energy before anything leaves", "definition": "The energy of the path's end less that of the reactants apart.", "eV": {"r²SCAN+rVV10": -0.87, "HSE06-D3(BJ)": -1.05, "rev-vdW-DF2": -0.72, "RPBE": 0.32, "ωB97M-V on a cluster": -1.14}, "agreement": "The slab's 3 methods with dispersion agree on the sign, and span 0.33 eV, or 38% of r²SCAN+rVV10's value. RPBE, without dispersion, has the opposite sign to r²SCAN+rVV10.", "zero_point_term_to_add_eV": {"r²SCAN+rVV10": -0.1}}, {"quantity": "desorption energy of what leaves", "definition": "The energy of the products apart less that of the path's end. It includes the surface's relaxation afterwards, and no barrier to it was searched for.", "eV": {"r²SCAN+rVV10": 0.24, "HSE06-D3(BJ)": 0.22, "rev-vdW-DF2": 0.2, "RPBE": -0.15, "ωB97M-V on a cluster": 0.21}, "agreement": "The slab's 3 methods with dispersion agree on the sign, and span 0.04 eV, or 17% of r²SCAN+rVV10's value. RPBE, without dispersion, has the opposite sign to r²SCAN+rVV10.", "zero_point_term_to_add_eV": {"r²SCAN+rVV10": -0.03}}], "rate_constants": {"about": "log₁₀ of rates in s⁻¹ over one saddle at one site, by harmonic transition-state theory. Each takes its method's energies, and r²SCAN+rVV10's quantum vibrations of the atoms that the zero-point terms cover, with those under 50 cm⁻¹ raised to that. The spread is that of the methods with dispersion. It isn't the whole error, since tunnelling, other paths, anharmonic motion and the other atoms' entropy are left out. None is given where a barrier is too low for the theory, or from a molecule that the method binds by under 3kT. They haven't been checked against measurements, and aren't rates of growth or etching.", "tables": [{"of": "From the gas over saddle 1. It's for a free site and an ideal gas at 1 Torr, and holds while adsorbed molecules mostly desorb again. None is given where they would mostly fill the site. In ωB97M-V on a cluster another saddle or minimum gives a larger rise, so there the step is probably slower.", "rates": [{"celsius": 100, "log10_per_second": {"r²SCAN+rVV10": -4.9, "HSE06-D3(BJ)": -2.3, "rev-vdW-DF2": -5.6, "RPBE": -21.1, "ωB97M-V on a cluster": -0.5}, "spread_in_decades": 5.1}, {"celsius": 200, "log10_per_second": {"r²SCAN+rVV10": -3.8, "HSE06-D3(BJ)": -1.8, "rev-vdW-DF2": -4.4, "RPBE": -16.6, "ωB97M-V on a cluster": -0.3}, "spread_in_decades": 4.1}, {"celsius": 300, "log10_per_second": {"r²SCAN+rVV10": -3.1, "HSE06-D3(BJ)": -1.4, "rev-vdW-DF2": -3.6, "RPBE": -13.6, "ωB97M-V on a cluster": -0.2}, "spread_in_decades": 3.4}, {"celsius": 400, "log10_per_second": {"r²SCAN+rVV10": -2.5, "HSE06-D3(BJ)": -1.1, "rev-vdW-DF2": -2.9, "RPBE": -11.5, "ωB97M-V on a cluster": -0.1}, "spread_in_decades": 2.8}]}, {"of": "From the path's start over saddle 1. The molecule can desorb instead, so this doesn't rank gases by how readily they react. In ωB97M-V on a cluster another saddle or minimum gives a larger rise, so there the step is probably slower.", "rates": [{"celsius": 100, "log10_per_second": {"r²SCAN+rVV10": 0.4, "HSE06-D3(BJ)": 1.2, "rev-vdW-DF2": 0.5, "RPBE": null, "ωB97M-V on a cluster": 3.4}, "spread_in_decades": 3.0}, {"celsius": 200, "log10_per_second": {"r²SCAN+rVV10": 2.8, "HSE06-D3(BJ)": 3.4, "rev-vdW-DF2": 2.8, "RPBE": null, "ωB97M-V on a cluster": 5.1}, "spread_in_decades": 2.3}, {"celsius": 300, "log10_per_second": {"r²SCAN+rVV10": 4.4, "HSE06-D3(BJ)": 4.9, "rev-vdW-DF2": 4.4, "RPBE": null, "ωB97M-V on a cluster": 6.3}, "spread_in_decades": 1.9}, {"celsius": 400, "log10_per_second": {"r²SCAN+rVV10": 5.5, "HSE06-D3(BJ)": 5.9, "rev-vdW-DF2": 5.5, "RPBE": null, "ωB97M-V on a cluster": 7.1}, "spread_in_decades": 1.6}]}, {"of": "Backwards from the path's end over saddle 1. The molecule can desorb instead, so this doesn't rank gases by how readily they react. In ωB97M-V on a cluster another saddle or minimum gives a larger rise, so there the step is probably slower.", "rates": [{"celsius": 100, "log10_per_second": {"r²SCAN+rVV10": -7.1, "HSE06-D3(BJ)": -7.0, "rev-vdW-DF2": -5.8, "RPBE": null, "ωB97M-V on a cluster": -6.3}, "spread_in_decades": 1.3}, {"celsius": 200, "log10_per_second": {"r²SCAN+rVV10": -3.5, "HSE06-D3(BJ)": -3.4, "rev-vdW-DF2": -2.5, "RPBE": null, "ωB97M-V on a cluster": -2.9}, "spread_in_decades": 1.0}, {"celsius": 300, "log10_per_second": {"r²SCAN+rVV10": -1.2, "HSE06-D3(BJ)": -1.1, "rev-vdW-DF2": -0.4, "RPBE": null, "ωB97M-V on a cluster": -0.7}, "spread_in_decades": 0.8}, {"celsius": 400, "log10_per_second": {"r²SCAN+rVV10": 0.5, "HSE06-D3(BJ)": 0.5, "rev-vdW-DF2": null, "RPBE": null, "ωB97M-V on a cluster": 0.9}}]}]}, "notes": ["Where two minima follow each other on the path, the saddle between them wasn't located. They can differ in conformation or in bonding.", "A separate search over sites and conformers found no product of this equation alone that lies more than 0.05 eV below this path's.", "HSE06-D3(BJ)'s exact exchange is on VASP's coarser grid (PRECFOCK = Fast). "], "states": {"about": "All of these are r²SCAN+rVV10's, unless a key names another method. An atom's number is its place in the cell, and a bonded neighbour is any atom within about 1.3 times the sum of the covalent radii, which at a saddle can be a mere contact. Energies count from the surface before the step, with any arriving gas far away. An imaginary wavenumber is from DFT's curvature along a direction that the optimiser's model gave, so its size is roughly a lower limit. Stiff vibrations are the harmonic ones above 1300 cm⁻¹, of the atoms around the reacting bonds alone. A slab's gap and edges are those of the whole thin slab at its k-points, surface states and underside included, so they aren't the material's own. Where a molecule has no bound empty level, its LUMO is a state of its box. The dipole is the whole cell's, and is positive where its positive end is on top. Bader's charges are from VASP's smooth valence density, in basins that critic2 found, and in tests lay up to 0.23 e from those of our DFT code (about 6% of Si's, and 10% of H's). ", "in_order": [{"state": "the surface before the step", "is": "a minimum", "lengths_Å": {"O98–H102": 0.97}, "stiff_vibrations_per_cm": [3705], "bonded_neighbours_Å": {"O98": "H102 0.97, Si74 1.63", "H102": "O98 0.97"}, "bader_charges_e": {"O98": -1.49, "H102": 0.69}, "gap_eV": {"r²SCAN+rVV10": 6.71, "HSE06-D3(BJ)": 7.75}, "band_edges_from_the_vacuum_eV": {"r²SCAN+rVV10": {"highest_filled": -8.31, "lowest_empty": -1.59}, "HSE06-D3(BJ)": {"highest_filled": -9.19, "lowest_empty": -1.44}}, "dipole_e_Å": -0.1}, {"state": "the arriving gas", "is": "a molecule of WCl₆", "lengths_Å": {"W113–Cl114": 2.29}, "bonded_neighbours_Å": {"W113": "Cl116 2.29, Cl117 2.29, Cl118 2.29, Cl119 2.29, Cl114 2.29, Cl115 2.29", "Cl114": "W113 2.29"}, "bader_charges_e": {"W113": 2.51, "Cl114": -0.42}, "homo_lumo_gap_eV": {"r²SCAN+rVV10": 2.4, "HSE06-D3(BJ)": 3.19}}, {"state": "the path's start", "is": "a minimum", "energy_eV": -0.53, "lengths_Å": {"H102–Cl114": 4.25, "W113–O98": 4.94, "O98–H102": 0.97, "W113–Cl114": 2.33}, "stiff_vibrations_per_cm": [3709], "bonded_neighbours_Å": {"O98": "H102 0.97, Si74 1.63", "H102": "O98 0.97", "W113": "Cl118 2.27, Cl115 2.28, Cl119 2.29, Cl117 2.29, Cl116 2.29, Cl114 2.33", "Cl114": "W113 2.33"}, "bader_charges_e": {"O98": -1.48, "H102": 0.68, "W113": 2.48, "Cl114": -0.46, "sum over the atoms from the gas": 0.01}, "gap_eV": {"r²SCAN+rVV10": 2.15, "HSE06-D3(BJ)": 3.11}, "dipole_e_Å": 0.06}, {"state": "saddle 1", "is": "a saddle", "energy_eV": 0.31, "lengths_Å": {"H102–Cl114": 2.23, "W113–O98": 2.63, "O98–H102": 0.97, "W113–Cl114": 2.44}, "angles_deg": {"O98–H102–Cl114": 113, "W113–Cl114–H102": 77, "H102–O98–W113": 97, "Cl114–W113–O98": 66}, "stiff_vibrations_per_cm": [3587], "bonded_neighbours_Å": {"O98": "H102 0.97, Si74 1.65", "H102": "O98 0.97", "W113": "Cl119 2.27, Cl116 2.28, Cl117 2.32, Cl115 2.32, Cl118 2.33, Cl114 2.44", "Cl114": "W113 2.44"}, "bader_charges_e": {"O98": -1.47, "H102": 0.69, "W113": 2.44, "Cl114": -0.5}, "gap_eV": {"r²SCAN+rVV10": 1.42, "HSE06-D3(BJ)": 2.3}, "dipole_e_Å": -0.25}, {"state": "intermediate 1", "is": "a minimum", "energy_eV": 0.29, "lengths_Å": {"H102–Cl114": 2.05, "W113–O98": 2.39, "O98–H102": 0.98, "W113–Cl114": 2.5}}, {"state": "intermediate 2", "is": "a minimum", "energy_eV": -0.05, "lengths_Å": {"H102–Cl114": 1.75, "W113–O98": 2.15, "O98–H102": 1.08, "W113–Cl114": 3.95}}, {"state": "saddle 2", "is": "a saddle", "energy_eV": -0.04, "lengths_Å": {"H102–Cl114": 1.58, "W113–O98": 2.08, "O98–H102": 1.2, "W113–Cl114": 3.89}, "angles_deg": {"O98–H102–Cl114": 174, "W113–Cl114–H102": 33, "H102–O98–W113": 109, "Cl114–W113–O98": 43}, "imaginary_wavenumber_per_cm": 293, "bonded_neighbours_Å": {"O98": "H102 1.20, Si74 1.69, W113 2.08", "H102": "O98 1.20, Cl114 1.58", "W113": "O98 2.08, Cl118 2.25, Cl115 2.25, Cl119 2.27, Cl117 2.27, Cl116 2.28", "Cl114": "H102 1.58"}, "bader_charges_e": {"O98": -1.38, "H102": 0.56, "W113": 2.54, "Cl114": -0.58}, "gap_eV": {"r²SCAN+rVV10": 1.69, "HSE06-D3(BJ)": 2.44}, "dipole_e_Å": 0.05}, {"state": "the path's end", "is": "a minimum", "energy_eV": -0.87, "lengths_Å": {"H102–Cl114": 1.28, "W113–O98": 1.85, "O98–H102": 5.89, "W113–Cl114": 5.72}, "stiff_vibrations_per_cm": [2950], "bonded_neighbours_Å": {"O98": "Si74 1.66, W113 1.85", "H102": "Cl114 1.28", "W113": "O98 1.85, Cl118 2.27, Cl116 2.29, Cl115 2.30, Cl119 2.30, Cl117 2.36", "Cl114": "H102 1.28"}, "bader_charges_e": {"O98": -1.26, "H102": 0.3, "W113": 2.63, "Cl114": -0.29}, "gap_eV": {"r²SCAN+rVV10": 2.23, "HSE06-D3(BJ)": 3.15}, "dipole_e_Å": -0.03}, {"state": "the surface after the step", "is": "a minimum", "lengths_Å": {"W113–O98": 1.85}, "bonded_neighbours_Å": {"O98": "Si74 1.66, W113 1.85", "W113": "O98 1.85, Cl118 2.27, Cl116 2.29, Cl115 2.29, Cl119 2.29, Cl117 2.38"}, "bader_charges_e": {"O98": -1.26, "W113": 2.63}, "gap_eV": {"r²SCAN+rVV10": 2.2, "HSE06-D3(BJ)": 3.15}, "band_edges_from_the_vacuum_eV": {"r²SCAN+rVV10": {"highest_filled": -8.19, "lowest_empty": -5.99}, "HSE06-D3(BJ)": {"highest_filled": -8.95, "lowest_empty": -5.8}}, "dipole_e_Å": -0.16}, {"state": "the leaving gas", "is": "a molecule of HCl", "lengths_Å": {"H102–Cl114": 1.28}, "stiff_vibrations_per_cm": [2976], "bonded_neighbours_Å": {"H102": "Cl114 1.28", "Cl114": "H102 1.28"}, "bader_charges_e": {"H102": 0.3, "Cl114": -0.3}, "homo_lumo_gap_eV": {"r²SCAN+rVV10": 7.79, "HSE06-D3(BJ)": 8.31}}]}, "structures": {"about": "Positions in Å of the reacting groups and the atoms that hold them, with the vacuum along +z. The slab is periodic in its plane, so two bonded atoms may be printed a cell apart. The minima and saddles are r²SCAN+rVV10's.", "the path's start": "Si74 1.21 10.65 12.38; O98 1.39 11.36 13.84; H102 2.29 11.37 14.19; W113 -2.46 11.16 16.92; Cl114 -1.08 12.92 16.26; Cl115 -3.82 9.44 17.52; Cl116 -3.92 11.75 15.25; Cl117 -3.56 12.57 18.35; Cl118 -1.32 9.78 15.51; Cl119 -0.99 10.68 18.60", "saddle 1": "Si74 1.18 10.58 12.35; O98 1.32 11.22 13.87; H102 2.13 11.72 14.06; W113 0.73 10.63 16.37; Cl114 2.19 12.58 16.12; Cl115 0.09 8.93 17.81; Cl116 -0.97 12.02 15.75; Cl117 0.66 11.66 18.45; Cl118 -0.32 9.13 14.94; Cl119 2.70 9.56 16.06", "saddle 2": "Si74 1.24 10.51 12.58; O98 1.31 10.74 14.26; H102 1.84 11.75 14.62; W113 0.73 9.65 15.94; Cl114 2.57 13.01 15.24; Cl115 -0.03 8.55 17.76; Cl116 -0.58 11.48 16.34; Cl117 2.40 10.60 17.14; Cl118 -0.87 8.67 14.69; Cl119 2.21 8.05 15.32", "the path's end": "Si74 1.19 10.53 12.32; O98 1.18 11.01 13.90; H102 4.96 14.83 16.30; W113 0.91 10.67 15.70; Cl114 4.49 15.09 15.14; Cl115 0.63 10.22 17.93; Cl116 -0.76 12.23 15.81; Cl117 2.43 12.39 16.23; Cl118 -0.57 9.02 15.17; Cl119 2.67 9.20 15.67"}, "run_times": ["search for the step's paths with the learned potential PET-MAD and D3(BJ) (119 atoms): 5,562 s on 16 vCPUs (AMD EPYC).", "first guesses at the step's saddles with the learned potential PET-MAD and D3(BJ) (119 atoms): 581 s on 16 vCPUs (AMD EPYC).", "searches for saddles and their ends with a learned potential, and not DFT, 3 runs (119 atoms): 44 to 611 s each on one shared H100.", "relaxations with a learned potential, and not DFT, 2 runs (117 to 119 atoms): 32 to 34 s each on one shared H100.", "checks of the proposed structures with the learned potential PET-MAD and D3(BJ), 2 runs (119 atoms): 57 to 342 s each on 8 vCPUs (AMD EPYC).", "search for the lowest product with the learned potential PET-MAD and D3(BJ) (119 atoms): 441 s on 16 vCPUs (Intel Xeon).", "single points of a molecule or a capped cluster in HSE06-D3(BJ), ωB97M-V, r²SCAN+rVV10, in a triple-zeta basis, in PySCF, 8 runs (2 to 13 atoms): 7 to 303 s each on 8 vCPUs (AMD EPYC, Intel Xeon)."]}